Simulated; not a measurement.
{"formula": "YRhSi3", "space_group": "Cmmm", "property": "orbital make-up of the electronic states", "method": {"name": "r²SCAN, with Löwdin's projections of the states", "program": "our DFT code", "known_error": "In our tests on 61 crystals, our DFT code and VASP agreed within 0.05 eV on a centre and 1 point on a share nine times in ten, but another choice of orbitals often changes a share by 10 to 60% of itself, and typically moves a centre by 0.1 eV, or by 0.3 for an early metal's d and 0.7 for a metal's p."}, "notes": ["Our DFT code projects the states on free atoms' orbitals, made orthogonal by Löwdin's method, and our own script averages over energy, so counts and shares are approximate.", "A shell's centre is the mean energy of the middle 80% of its filled states, over all its element's atoms, and its marks are the means around their 10% and 90% points. Its count includes its share of the bonds, so a formally empty shell has one too.", "Energies are from the Fermi level, and states are counted down to −12 eV, or −17 for Y 4d and Si 3p. A shell may have gaps between its marks, so its centre is a mean and needn't be a level. Weight in a distant band can pull a mark far out, and the centre too.", "Densities of states are of both spins, and are converged to about 5%, except beside narrow peaks and in dips. Those at the Fermi level are averaged over about 0.1 eV, so beside a steep edge they take in its tail.", "The rest of the states lies in shells that aren't named, such as most elements' outer s, or in no orbital, as between the atoms. Most metals' empty p shells aren't projected on, so their neighbours' counts and shares take in part of that weight.", "The d shell of Y is wide enough to take in part of the neighbours' states, so its weight in the filled states and at the Fermi level can be too high."], "caution": "The crystal's structure or ground state is in some doubt; see the notes after the results.", "values": {"filled_shells": {"Y 4d": {"electrons_per_atom": 2.1, "centre_eV": -2.61, "lower_mark_eV": -7.8, "upper_mark_eV": -0.3}, "Rh 4d": {"electrons_per_atom": 8.4, "centre_eV": -3.46, "lower_mark_eV": -5.6, "upper_mark_eV": -1.2}, "Si 3p": {"electrons_per_atom": 2.8, "centre_eV": -3.59, "lower_mark_eV": -7.8, "upper_mark_eV": -0.8}}, "states_at_the_fermi_level_per_eV_per_atom": 0.43, "mean_states_per_eV_per_atom_in_ranges_from_the_fermi_level": {"−1.5 to 0 eV": 0.51, "−0.3 to 0 eV": 0.5, "0 to 0.3 eV": 0.36, "0 to 1.5 eV": 0.25}, "shares_at_the_fermi_level_percent": {"Si 3p": 39, "Y 4d": 30, "Rh 4d": 21, "the rest": 9}, "states_at_the_fermi_level_per_eV_per_atom_of_its_element": {"Y 4d": 0.65, "Rh 4d": 0.46, "Si 3p": 0.28}}, "structure": {"cell": {"a": 4.026, "b": 21.622, "c": 4.061}, "sites": [["Y", "4i", 0, 0.1707, 0], ["Rh", "4j", 0, 0.3905, 0.5], ["Si", "4i", 0, 0.4461, 0], ["Si", "4j", 0, 0.0539, 0.5], ["Si", "4j", 0, 0.2819, 0.5]], "relaxed_in": "r²SCAN", "starting_structure": "a calculated one from the Alexandria database"}, "ground_state": {"method": "r²SCAN", "program": "our DFT code", "energy_above_hull_meV_per_atom": 43, "magnetic_order": "none"}, "notes_on_the_results": {"notes": ["Within 1.5 eV of the Fermi level the density of states, per eV and atom and averaged over about 0.1 eV, is highest (0.60) at the lower end of that range. Within 1.5 eV of the Fermi level it is lowest (0.17) at +1.25 eV.", "The remaining notes are on the crystal's structure and ground state.", "Another structure of this formula, one built by analogy with a form of TbRhSi₃, in space group I4mm, lies 29 meV per atom below the crystal."]}, "run_times": {"this_property": ["Our DFT code, r²SCAN single point with density of states (10 atoms, 9×9×9 k-mesh, 4,624-point k-mesh for the density of states): 21 s on 16 vCPUs (AMD EPYC)."]}}